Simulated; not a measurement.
{"formula": "Ti3CoNi2", "space_group": "P4/mmm", "property": "plasma frequency and Fermi velocity", "method": {"name": "r²SCAN", "program": "The DFT code and BoltzTraP2 26.3.1", "known_error": "In our tests on 28 metals, its plasma frequencies missed the measured ones by 13% in the median and were mostly too high, most of all in the magnets Fe and FeSn, at 1.7 and 2.6 times the measured."}, "notes": ["BoltzTraP2 interpolated the bands from 1496 irreducible k-points. The sums over the Fermi surface are at 300 K, without spin–orbit coupling. The plasma frequency is Drude's, unscreened. All electrons are taken to have one mean free path λ, which isn't calculated. Correlations that make electrons heavier are left out.", "These are the figures of the magnetic order that is given, and can change much with that order.", "The remaining notes are on the crystal's structure and ground state.", "r²SCAN puts the magnetic metals Cr, Fe and Co too low in energy beside many of their compounds, so one that has been made can seem unstable, most of all where that element is among its competing phases.", "r²SCAN can give a metal moments that are too large, or that the real one lacks, and can choose the wrong order."], "structure": {"cell": {"a": 2.955, "c": 9.209}, "sites": [["Ti", "1a", 0, 0, 0], ["Ti", "2g", 0, 0, 0.3357], ["Co", "1d", 0.5, 0.5, 0.5], ["Ni", "2h", 0.5, 0.5, 0.1824]], "relaxed_in": "r²SCAN", "starting_structure": "a calculated one from the Alexandria database"}, "values": {"plasma_frequency_eV": 4.53, "rms_fermi_velocity_1e5_m_per_s": 3.51, "resistivity_times_mean_free_path_1e-16_ohm_m2": 8.93, "lowest_plasma_frequency_eV": 3.59, "highest_plasma_frequency_eV": 4.93, "resistivity_times_mean_free_path_along_best_axis_1e-16_ohm_m2": 7.47, "resistivity_times_mean_free_path_along_worst_axis_1e-16_ohm_m2": 14.6, "spin_polarisation_of_current_percent": -30}, "ground_state": {"method": "r²SCAN", "program": "dft", "energy_above_hull_meV_per_atom": 47, "magnetic_order": "ferrimagnetic"}, "notes_on_the_results": {"notes": ["The plasma frequency is 4.93 eV in the ab plane and 3.59 along c, with a root mean square of 4.53.", "The resistivity times λ is 7.47 × 10⁻¹⁶ Ω m² in the ab plane and 14.6 along c, with a harmonic mean of 8.93.", "The mean plasma frequency is 2.67 eV for the majority spin and 3.66 eV for the minority spin, which add in squares. In these sums the two spins have 0.34 and 0.52 states per eV and atom, with root-mean-square velocities of 3.30 and 3.63 × 10⁵ m/s. With one relaxation time, the current's spin polarisation is 30%, in favour of the minority spin."]}, "run_times": {"this_property": ["r²SCAN single point with band energies (6 atoms, 1,152 k-points, bands at 105 k-points, spin-polarised): 27 s on 4 vCPUs (Intel Xeon).", "r²SCAN single point with band energies, 7 runs (6 atoms, 1,152 k-points, spin-polarised): from 8 s (bands at 234 k-points) to 21 s (bands at 748 k-points) on 16 vCPUs, summing to 1.8 min.", "BoltzTraP2, band interpolation and Boltzmann transport, 4 runs (6 atoms, 11 bands): from 7 s (234 irreducible k-points) to 19 s (1,496 irreducible k-points) on 4 vCPUs (Intel Xeon), summing to 43 s.", "Together these used 33 vCPU-minutes."]}}